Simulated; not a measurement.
{"formula": "DyNiSb", "space_group": "F-43m", "property": "relaxed structure and ground state", "method": {"name": "PBEsol", "program": "our DFT code", "in_general": "The crystal is relaxed with density functional theory in our DFT code, a plane-wave PAW code, using PBEsol, a GGA functional, with spin. DFT starts from a learned potential's guess (PET-MAD or PET-OMat) where that lies near the starting structure, and from the starting structure too where the guess goes far. A few collinear magnetic orders are tried wherever a moment survives, and the relaxation keeps the starting symmetry unless such an order lowers it. All this is at 0 K, for perfectly ordered crystals, without zero-point energy, spin–orbit coupling, a Hubbard U or long-range dispersion forces.", "caveats": ["Holding 4f in the core can leave false steps in formation energy against La and Lu, which keep it in the valence. We haven't measured them in PBEsol. A frozen 4f shell overstates the lanthanides' contraction. In our r²SCAN tests against measured cells, insulators' volumes were typically 2% too large with Pr or Nd and 1 to 2% too small with Dy to Tm, against 0.5% too large with Y, La or Lu.", "Our PAW files hold the 4f electrons of Dy in the core, as those of a trivalent ion, so its 4f moments and levels are left out unless a method treats that shell by name."]}, "notes": ["Dy is calculated as trivalent, with its 4f electrons held in the core, so their moment and levels are left out. Its PAW file is pslibrary's, regenerated by Quantum ESPRESSO 7.5's atomic code with an added f projector that was set by agreement with VASP.", "Holding 4f in the core can leave false steps in formation energy against La and Lu, which keep it in the valence. We haven't measured them in PBEsol. A frozen 4f shell overstates the lanthanides' contraction. In our r²SCAN tests against measured cells, insulators' volumes were typically 2% too large with Pr or Nd and 1 to 2% too small with Dy to Tm, against 0.5% too large with Y, La or Lu."], "values": {"volume_Å3_per_atom": 20.4, "density_g_per_cm3": 9.31, "formation_energy_eV_per_atom": -0.952, "band_gap_eV": 0.33, "least_direct_gap_eV": 1.26, "magnetic_order_without_4f_moments": "none"}, "structure": {"cell": {"a": 6.255}, "sites": [["Dy", "4a", 0, 0, 0], ["Ni", "4c", 0.25, 0.25, 0.25], ["Sb", "4b", 0.5, 0.5, 0.5]], "relaxed_in": "PBEsol", "starting_structure": "a measured one from the Crystallography Open Database", "before_relaxation": {"space_group": "F-43m", "cell": {"a": 6.308}, "sites": [["Dy", "4a", 0, 0, 0], ["Ni", "4c", 0.25, 0.25, 0.25], ["Sb", "4b", 0.5, 0.5, 0.5]]}}, "measured": ["Measured at an unlisted temperature: a = 6.308 Å (Proc. Rare Earth Res. Conf., 11th 2, 642, 1974; COD 1524279). The relaxed volume is 2.5% smaller."], "notes_on_the_results": {"notes": ["Relaxed DyNiSb: space group F-43m, 3 atoms in the primitive cell, 20.40 Å³ per atom, 9.31 g/cm³", "Neighbours: Dy has 4 Ni at 2.71 Å and 6 Sb at 3.13 Å. Ni has 4 Dy at 2.71 Å and 4 Sb at 2.71 Å. Sb has 4 Ni at 2.71 Å and 6 Dy at 3.13 Å.", "Formation energy: −0.952 eV per atom, from hcp Dy (space group P6_3/mmc), ferromagnetic fcc Ni (space group Fm-3m) and rhombohedral Sb (space group R-3m).", "Magnetism: no moments survive from a start with parallel spins. Dy's 4f moment is left out, since its 4f electrons are held in the core.", "Band gap (PBEsol): 0.33 eV, indirect, from Γ to X. The least direct gap is 1.26 eV, at a point near k = (0.17, 0.06, 0). Here k is in the reciprocal axes of the conventional cell."]}, "run_times": {"this_calculation": ["Our DFT code, PBEsol single point, 5 runs (3 atoms): from 1 s (9×9×9 k-mesh) to 4 s (5×5×5 k-mesh, spin-polarised) on 4 vCPUs, summing to 9 s.", "Our DFT code, PBEsol relaxation (3 atoms, 7×7×7 k-mesh, 5 steps): 4 s on 4 vCPUs (AMD EPYC).", "Our DFT code, PBEsol single point with band energies, 3 runs (3 atoms, 7×7×7 k-mesh): from 1 s (bands at 11 k-points) to 2 s (bands at 73 k-points) on 4 vCPUs (AMD EPYC), summing to 4 s.", "Together these used 68 vCPU-seconds."]}}